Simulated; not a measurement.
{"formula": "C20H24N2O6", "space_group": "P-1", "property": "effective masses", "method": {"name": "r²SCAN+rVV10 without spin–orbit coupling or phonons, as the bare bands' conductivity masses, averaged over each edge's carriers at 300 K", "program": "The DFT code and BoltzTraP2 26.3.1"}, "notes": ["A carrier's mass is the harmonic mean over directions.", "The distance to the next band is the least at one k-point, among the states within 0.1 eV of the edge.", "Values are capped at 50 mₑ. A heavier mass is only rough, and the interpolation's noise can make it far too light.", "Coordinates of k are in the reciprocal axes of the conventional cell.", "The remaining notes are on the crystal's structure and ground state.", "In a crystal of molecules, the gap in r²SCAN+rVV10 was typically 35 to 45% narrower than by G₀W₀ in our tests."], "caution": "Some of these results are doubtful; see the notes after them.", "structure": {"cell": {"a": 7.36, "b": 7.685, "c": 8.922, "alpha": 89.43, "beta": 74.75, "gamma": 65.93}, "sites": [["C", "2i", 0.0105, 0.2711, 0.0624], ["C", "2i", 0.1484, 0.8054, 0.6877], ["C", "2i", 0.2419, 0.471, 0.7277], ["C", "2i", 0.268, 0.4144, 0.3148], ["C", "2i", 0.3054, 0.0904, 0.4009], ["C", "2i", 0.3223, 0.5252, 0.2038], ["C", "2i", 0.3638, 0.2146, 0.2873], ["C", "2i", 0.4311, 0.7609, 0.9657], ["C", "2i", 0.4725, 0.4406, 0.0599], ["C", "2i", 0.4836, 0.8711, 0.8533], ["H", "2i", 0.0565, 0.1204, 0.0287], ["H", "2i", 0.0689, 0.6432, 0.0182], ["H", "2i", 0.1101, 0.0966, 0.5968], ["H", "2i", 0.1482, 0.296, 0.0567], ["H", "2i", 0.1354, 0.4079, 0.7202], ["H", "2i", 0.1491, 0.4847, 0.4229], ["H", "2i", 0.2604, 0.7481, 0.5719], ["H", "2i", 0.2458, 0.6796, 0.231], ["H", "2i", 0.3296, 0.3972, 0.8079], ["H", "2i", 0.3509, 0.4487, 0.6128], ["H", "2i", 0.3138, 0.8337, 0.0743], ["H", "2i", 0.4088, 1.0261, 0.8734], ["O", "2i", 0.0504, 0.9817, 0.7255], ["O", "2i", 0.1392, 0.1873, 0.5187], ["O", "2i", 0.4005, 0.9161, 0.3845], ["N", "2i", 0.1292, 0.6743, 0.7805]], "relaxed_in": "r²SCAN+rVV10", "starting_structure": "a measured one from the Crystallography Open Database"}, "values": {"electron_mass_mₑ": 1.7, "electron_masses_by_direction_mₑ": {"at 15° from [01−1]": 0.76, "at 16° from [1−1−1]": 3.0, "at 17° from a": 8.2}, "electron_density_of_states_mass_mₑ": 2.3, "effective_density_of_conduction_states_at_300_K_per_cm3": 8.6e+19, "conduction_bottom_at": "zone-boundary point k = (0.5, 0.5, 0.5)", "distance_to_the_next_conduction_band_eV": 1.25, "hole_mass_mₑ": 6.7, "hole_masses_by_direction_mₑ": {"at 10° from a": 3.1, "at 13° from the normal to the ac plane": 8.5, "at 3° from the normal to the ab plane": "over 50"}, "hole_density_of_states_mass_mₑ": 7.0, "effective_density_of_valence_states_at_300_K_per_cm3": 4.6e+20, "valence_top_at": "zone-boundary point k = (0.5, 0, 0)", "distance_to_the_next_valence_band_eV": 0.19}, "ground_state": {"method": "r²SCAN+rVV10", "program": "dft", "energy_above_hull_meV_per_atom": 149, "magnetic_order": "none"}, "notes_on_the_results": {"notes": ["Holes, whose edge lies at the zone-boundary point k = (0.5, 0, 0): 3.08 mₑ at 10° from a, 8.52 at 13° from the normal to the ac plane and 200 at 3° from the normal to the ab plane, with a harmonic mean of 6.71. Their density-of-states mass, with all bands and valleys, is 6.96 mₑ. At the edge's own wavevector, the next band lies 0.38 eV lower. Among the states within 0.1 eV of the edge, that vertical distance falls to about 0.19 eV.", "The remaining notes are on the crystal's structure and ground state.", "Its volume ends 6% smaller than in the measured structure from which it began. The calculation leaves out thermal and zero-point expansion."], "on_the_method": {"known_error": "We have no test on crystals of molecules or on bands as narrow as its holes', whose masses depend strongly on the functional, and whose real carriers often hop as small polarons."}}, "run_times": {"this_property": ["r²SCAN+rVV10 single point with band energies, 5 runs (52 atoms, 3×3×3 k-mesh): from 13 s (bands at 300 k-points) to 19 s (bands at 61 k-points) on 16 vCPUs, summing to 79 s.", "BoltzTraP2, band interpolation and Boltzmann transport (52 atoms, 4 bands, 588 irreducible k-points): 4 s on 4 vCPUs (AMD EPYC).", "Together these used 21 vCPU-minutes."]}}